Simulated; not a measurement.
{"formula": "BaYCuSe3", "space_group": "Cmcm", "property": "point defect", "of": {"defect": "Cu on Y's site"}, "method": {"name": "r²SCAN+rVV10 supercell at one k-point, searched from several starting structures in PBEsol, corrected for its size, and set against HSE06's band edges", "program": "VASP 6.6.1, with our DFT code for the band edges and the permittivity, our DFT code for the search for higher spins, and pydefect 0.10.1 for the correction"}, "notes": ["Charges from +2 to −4 were calculated, in a supercell of 60 atoms whose images lie 10.6 Å apart. There, at one mean-value k-point, away from Γ, VASP relaxed 27 defect structures with PBEsol, and then, with r²SCAN+rVV10, the best at each charge that the defect held. A relaxation stops, often at its first step in the second functional, once it is predicted to gain under 4 meV more in the first or 8 meV in the second, and that gain is counted. One that runs out of steps may have up to 50 meV left. The size correction (after Kumagai and Oba) uses a static permittivity of 12.4 to 15.9 by axis.", "Where Cu has a partly filled d or f shell, its levels are less sure, since r²SCAN misplaces such a shell.", "The remaining notes are on the crystal's structure and ground state.", "r²SCAN+rVV10 puts Cu's and Ag's filled d levels too high, so such a compound's gap is typically 0.6 to 1.1 eV too narrow, and can close."], "caution": "Some of these results are doubtful; see the notes after them.", "values": {"host_band_gap_eV": 1.78, "stable_charges": null, "transition_levels": [{"charges": "0/-1", "above_valence_band_eV": null, "below_conduction_band_eV": null}, {"charges": "-1/-2", "above_valence_band_eV": 0.72, "below_conduction_band_eV": 1.05}], "formation_energy_with_fermi_level_at_valence_band_top_eV": {"0": null, "-1": 1.95, "-2": 2.67}, "formation_energy_with_fermi_level_in_mid_gap_eV": 0.89, "growth_for_these_energies": {"favours_the_defect": "most", "chemical_potentials_from_elements_at_0_K_eV": {"Cu": -0.16, "Y": -5.65}, "in_equilibrium_with": ["solid CuSe from our own calculations", "solid BaCuSe₂ (structure by analogy)"]}, "opposite_growth": {"chemical_potentials_from_elements_at_0_K_eV": {"Cu": 0.0, "Y": -3.88}, "in_equilibrium_with": ["elemental Cu", "solid BaY₂Se₄ from the Materials Project", "solid BaSe from the Materials Project"], "adds_to_formation_energy_eV": 1.61}, "unpaired_electrons": {"0": null, "-1": 1, "-2": 0}}, "structure": {"cell": {"a": 4.148, "b": 13.908, "c": 10.591}, "sites": [["Ba", "4c", 0, 0.2538, 0.25], ["Y", "4a", 0, 0, 0], ["Cu", "4c", 0, 0.533, 0.25], ["Se", "4c", 0, 0.9321, 0.25], ["Se", "8f", 0, 0.3648, 0.5616]], "relaxed_in": "r²SCAN+rVV10", "starting_structure": "a calculated one from the Materials Project"}, "ground_state": {"method": "r²SCAN+rVV10", "program": "our DFT code", "energy_above_hull_meV_per_atom": 0, "magnetic_order": "none"}, "notes_on_the_results": {"notes": ["Aligned by the mean electrostatic potential, HSE06's valence-band top lies 0.50 eV below r²SCAN+rVV10's, and its conduction-band bottom 0.09 eV above r²SCAN+rVV10's, whose gap is 1.19 eV with the supercell's settings. Unless it is said below, a deep level stays put while those edges move, so its depth changes by that edge's shift.", "It isn't known whether the defect can turn positive. It isn't clear whether one of its orbitals shifts with a band edge from r²SCAN to HSE06, which leaves its acceptor level (between 0.02 and 0.51 eV above the valence-band top) unsettled.", "At a charge of −2, it has 3 Se at 2.36 to 2.42 Å and 2 Cu at 2.51 to 3.36 Å, where Y had 6 Se at 2.81 to 2.87 Å and 4 Cu at 3.39 Å (of which 2 Cu are now 3.96 to 4.56 Å away and 3 Se are now 3.46 to 3.96 Å away), and lies 1.3 Å off the site. At a charge of −1, with one unpaired electron and 34% of the atoms' spin on one Cu, it has 5 Se at 2.52 to 2.74 Å and 3 Cu at 3.12 to 3.55 Å, where Y had 6 Se at 2.81 to 2.87 Å and 4 Cu at 3.39 Å (of which 1 Cu is now 3.80 Å away and 1 Se is now 3.54 Å away), and lies 0.5 Å off the site. At a charge of 0, with two unpaired electrons, it has 6 Se at 2.58 to 3.10 Å and 4 Cu at 3.27 to 3.56 Å, where Y had 6 Se at 2.81 to 2.87 Å and 4 Cu at 3.39 Å.", "Where a closed shell's last filled and first empty orbitals lay close in energy and were at least partly localised, our DFT code relaxed it in r²SCAN+rVV10 both without spin and as a triplet. For the charge of 0, where they lay 0.12 eV apart, the triplet was then relaxed in VASP too, and there it lies 0.06 eV lower than the closed shell, and so takes its place. So the spin at 0 is unsure in r²SCAN+rVV10. No state with opposed spins and no net moment was sought.", "The following capture's numbers are only for information, and aren't settled, since its level may in truth be shallow. At a charge of −1 the defect can capture an electron from the conduction-band bottom, which frees 1.05 eV. The atoms then move, by 9.9 amu^½ Å in mass-weighted distance, and give 0.55 eV to phonons, so the emission peaks at 0.50 eV. Of that relaxation, 0.13 eV is the correction for the cell's size, mostly for the ions' polarisation beyond it. The motion and its forces are only those within the cell. By the forces that set off that motion, the phonons' mean energy is 9 meV, and so the Huang–Rhys factor is 61. That makes the band 0.17 eV wide at half its height in the cold, and 0.40 eV at 300 K. The two states' parabolas cross 0.11 eV up, which is the classical barrier to capture without light. Any error in HSE06's gap passes into these energies.", "This method gives each carrier all of its band edge's move from r²SCAN to HSE06, or none of it, though a carrier may really take a part. Carriers that several atoms near the defect share are given none, which may leave the calculated state too low at a charge of +2, +1, 0 and −1. Carriers in a wide orbital are given all of it, which raises the calculated state by 1.0 eV at a charge of +2 and 1.0 eV at +1, and may be too much. So the energy at a charge of +2, +1 or 0 turns on that, and isn't settled. That leaves the list of stable charges and the level (0/−1) unsettled.", "These numbers aren't settled, and are only for information. Counted from the valence-band top, the runs put the level (0/−1) at 0.51 eV.", "With the Fermi level less than 0.44 eV below the conduction-band bottom its energy is below zero, so it would form until it had pushed the Fermi level back.", "The depth of the level (−1/−2) is nearly all the valence-band top's move to HSE06's and the size correction, so it may in truth be shallow. Each charge's spin was chosen at a k-point that splits degenerate levels, and in PBEsol unless another came close there or a triplet was run as above, so a higher one may be the true one. Only the nearest neighbours are listed, so longer bonds may be left out.", "With two or more holes, this defect may have a lower structure than the search found, since the atoms around it can then bond or move in more ways than were tried. So the values that this is likeliest to change aren't given, and the others are for the structures that were found."], "on_the_method": {"known_error": "This sort of defect wasn't checked systematically, but donors' levels deeper than 0.1 eV were 0.4 eV from measured ones on average, and anion vacancies' 0.6 eV; formation energies were 0.5 eV off for Schottky and Frenkel pairs, nearly all in halides, and a like calculation of neutral oxygen vacancies was 0.8 eV off."}}, "run_times": {"this_property": ["Our DFT code, r²SCAN single point, 2 runs (12 atoms): 16 s (144 k-points) and 19 s (48 k-points) on 4 vCPUs (AMD EPYC).", "Our DFT code, r²SCAN single point with band energies, 2 runs (12 atoms, 48 k-points): 17 s (bands at 8 k-points) and 29 s (bands at 52 k-points) on 4 vCPUs (AMD EPYC).", "Our DFT code, HSE06 single point with band energies (12 atoms, 81 k-points, bands at 2 k-points): 4.0 min on 16 vCPUs (AMD EPYC).", "Our DFT code, r²SCAN single point with band energies (12 atoms, 96 k-points, bands at 4 k-points): 18 s on 4 vCPUs (AMD EPYC).", "Our DFT code, r²SCAN DFPT Γ-point phonons, permittivity and Born charges with their ground state (12 atoms, 96 k-points, further k-points of its own for the field's response): 79 s on 16 vCPUs (AMD EPYC).", "pydefect, finite-size charge corrections, 40 runs: 2 to 5 s each on 4 vCPUs (AMD EPYC), summing to 1.7 min.", "Our DFT code, r²SCAN+rVV10 relaxation of a supercell's atoms, to compare its spins, 2 runs (60 atoms, 1 k-point): 2.0 min (2 steps) and 8.6 min (spin-polarised, 5 steps) on 4 vCPUs (Intel Xeon).", "Its runs, timed or not, include those on the perfect crystal, and any on an element, but not those behind its hull of competing phases."]}}